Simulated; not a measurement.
{"formula": "PtCu4Zn4", "space_group": "I4/mmm", "property": "Bader charges", "method": {"name": "r²SCAN, with Bader's analysis of the density", "program": "our DFT code", "known_error": "In our tests on over 100 crystals, our DFT code's and VASP's mean charges of an element differed by 0.01 e in the median, and by about 0.3 e at most, in perchlorates, where our DFT code's match a calculation with all the electrons."}, "notes": ["A Bader charge is not an oxidation state: in a salt it's usually smaller, and in an alloy it also counts how the atoms share the space.", "Our own script averages the atoms' charges, and gives any maximum of the density on a bond between two like atoms of a non-metal or metalloid to those atoms.", "Electrons between the atoms, as in an electride, count as an atom's unless the density has a maximum there.", "The values leave out spin–orbit coupling."], "values": {"mean_charges_e": {"Pt": -0.99, "Cu": -0.06, "Zn": 0.3}, "mean_basin_volumes_Å3": {"Pt": 19.2, "Cu": 12.2, "Zn": 11.8}}, "structure": {"cell": {"a": 7.896, "c": 3.699}, "sites": [["Pt", "2a", 0, 0, 0], ["Cu", "8i", 0.3402, 0, 0], ["Zn", "8h", 0.3306, 0.3306, 0]], "relaxed_in": "r²SCAN", "starting_structure": "a calculated one from the Alexandria database"}, "ground_state": {"method": "r²SCAN", "program": "our DFT code", "energy_above_hull_meV_per_atom": 39, "magnetic_order": "none"}, "run_times": {"this_property": ["Our DFT code, r²SCAN single point with Bader charges (9 atoms, 1,029 k-points): 34 s on 4 vCPUs (AMD EPYC)."]}}